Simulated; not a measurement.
{"formula": "Rb2SnBr2Cl2", "space_group": "I4/mmm", "property": "refractive index and optical absorption", "method": {"name": "r²SCAN+rVV10 by independent particles, moved to HSE06's gap, without excitons, local fields, phonons or spin–orbit coupling", "program": "dft", "known_error": "In our tests on 54 crystals with direct gaps over 1.2 eV, it missed the refractive index measured below the gap by 3% on average, while Abbe numbers were about a quarter too high, and absorption near the edge was often only half the measured."}, "notes": ["The onsets share the error of HSE06's gap. In our tests on 31 oxides and halides of Zn, Cd, Ga, In, Ge, Sn or Sb, HSE06's gap was nearly always narrower than the measured one, by 0.55 eV on average.", "If this is a halide perovskite, its gap with the coupling is far too narrow: in our tests by 0.5 eV with germanium, and in static cubic cells by 1.1 to 2.1 with tin and 1.5 with lead.", "Coordinates of k are in the reciprocal axes of the conventional cell.", "The remaining notes are on the crystal's structure and ground state.", "The gap of a halide in r²SCAN+rVV10 is typically 25 to 35% too narrow, by our tests.", "With spin–orbit coupling a gap in r²SCAN+rVV10 is usually too narrow, so it needn't be nearer the real one than the gap without."], "caution": "Some of these results are doubtful; see the notes after them.", "values": {"refractive_index_at_long_wavelengths": 1.98, "electronic_permittivity": 3.94, "refractive_index_at_589_nm": 2.25, "refractive_index_at_589_nm_by_polarisation": {"across c": 2.38, "along c": 1.98}, "birefringence_at_long_wavelengths": 0.137, "birefringence_at_589_nm": 0.392, "abbe_number": null, "onset_of_direct_absorption_at_1_per_μm_eV": 1.91, "onset_above_band_gap_eV": 0.0, "onset_of_direct_absorption_at_10_per_μm_eV": 2.49, "direct_absorption_at_589_nm_per_μm": 9.5, "efficiency_of_an_ideal_solar_cell_0.5_μm_thick_by_direct_absorption_percent": 24.7}, "structure": {"cell": {"a": 5.456, "c": 17.214}, "sites": [["Rb", "4e", 0, 0, 0.3653], ["Sn", "2a", 0, 0, 0], ["Br", "4e", 0, 0, 0.1705], ["Cl", "4c", 0, 0.5, 0]], "relaxed_in": "r²SCAN+rVV10", "starting_structure": "a calculated one from the Open Quantum Materials Database"}, "ground_state": {"method": "r²SCAN+rVV10", "program": "dft", "energy_above_hull_meV_per_atom": 54, "magnetic_order": "none"}, "notes_on_the_results": {"notes": ["Every transition is moved up by 0.37 eV, which makes the least direct gap 1.91 eV, as in HSE06. That is also its band gap.", "The transition across r²SCAN+rVV10's least direct gap, at the zone-boundary point k = (0.5, 0.5, 0), is allowed: its Kane energy 2|p|²/m is 3.62 eV, as a mean over polarisations (5.4 across c and 0.00 along c). Another strong transition lies only 0.10 eV higher, and isn't counted.", "Some polarisation reaches 1 per μm at 1.91 eV, and at 2.94 eV all of them do, a spread of 1.03 eV. By axis, it is first reached at 1.91 eV across c and 2.94 eV along c.", "Up to 9 eV, the mean ε₂, smoothed by 0.1 eV, has 5 peaks, of which the lowest in energy and the most prominent are 2.0 at 2.2 eV, 2.7 at 3.7 eV, 2.6 at 5.2 eV and 3.2 at 6.2 eV.", "Light of 589 nm lies above the direct gap, so the index there is the real part of a complex one, which we haven't tested and which can change fast with the wavelength. The mean index doesn't rise from 656 nm to 486, where it is 2.41 and 2.04, so it has no Abbe number.", "The mean indices, the absorption, its onsets and the efficiency are from n and k averaged over the three principal polarisations, whose permittivities are the eigenvalues of the complex tensor. The electronic permittivity is the mean of those eigenvalues in the static limit, and so needn't be the mean index squared. At 589 nm the three polarisations have indices of 1.98, 2.38 and 2.38, and coefficients 4πk/λ of under 0.01, 14 and 14 per μm. Where the polarisations differ much, a real film or powder can be far from their mean, depending on its grains' size and orientation.", "Sunlight (AM1.5G) offers 16.8 mA/cm² above the band gap of 1.91 eV, of which a film 500 nm thick on a mirror, with no reflection at its front, absorbs 16.7. With only the radiative loss of a perfect absorber with that gap, a film's efficiency would be 24.7%.", "Spin–orbit coupling, which is left out, narrows the least direct gap by 0.19 eV, and may move the onsets by as much. The absorption at 589 nm could then be much stronger."]}, "run_times": {"this_property": ["HSE06 single point with band energies (7 atoms, 75 k-points, bands at 2 k-points): 13 s on 16 vCPUs (Intel Xeon).", "r²SCAN+rVV10 single point with independent-particle optics (7 atoms, 75 k-points, 74 bands, k·p interpolation between the k-points): 32 s on 4 vCPUs (Intel Xeon).", "r²SCAN+rVV10 single point with independent-particle optics (7 atoms, 75 k-points, 1 k-point for the optics, 16 empty bands): 20 s on 4 vCPUs (Intel Xeon).", "Together these used 6.9 vCPU-minutes."]}}